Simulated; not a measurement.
{"formula": "SrRhCu2", "space_group": "R3m", "property": "relaxed structure and formation energy", "method": {"name": "r²SCAN", "program": "dft", "known_error": "On alloys and other crystals with few anions or none in our tests, it missed measured formation enthalpies by 0.05 eV per atom and volumes by 1.5% on average. Its competing phases and elements may have used any of our builds. Put on one zero, their energies agreed within 0.13 meV per atom in nine of ten, but about one magnetic run in fifty ended in another state."}, "notes": ["A learned potential took the relaxation's first steps, and DFT finished it. No distortion of lower symmetry was looked for, except any that an order of spins or orbitals brings, so the crystal may be unstable against one.", "The hull is built from a list of measured and predicted phases of these elements, in the same method. Most of those were relaxed by a learned potential and then loosely by DFT, which in a few left the potential's cell as it was.", "In our tests the cohesive energies of 22 transition metals missed by 0.4 eV per atom on average, and a compound carries its elements' errors in proportion.", "The states at the Fermi level are averaged over about 0.1 eV.", "A label such as Cu1 counts that element's sites, in the structure's order.", "The formation energy is relative to fcc Sr (ferromagnetic in r²SCAN, unlike the real metal; the moments lower that metal by about 8 meV per Sr atom), fcc Rh and fcc Cu."], "structure": {"cell": {"a": 4.26, "c": 15.482}, "sites": [["Sr", "3a", 0, 0, 0], ["Rh", "3a", 0, 0, 0.1876], ["Cu", "3a", 0, 0, 0.504], ["Cu", "3a", 0, 0, 0.814]], "relaxed_in": "r²SCAN", "before_relaxation": {"source": "a calculated one from the Alexandria database", "space_group": "R3m", "cell": {"a": 4.312, "c": 15.543}, "sites": [["Sr", "3a", 0, 0, 0], ["Rh", "3a", 0, 0, 0.1894], ["Cu", "3a", 0, 0, 0.5037], ["Cu", "3a", 0, 0, 0.8124]]}}, "values": {"formation_energy_eV_per_atom": -0.132, "energy_above_hull_meV_per_atom": 44, "cohesive_energy_eV_per_atom": 3.89, "band_gap_eV": 0.0, "states_at_fermi_level_per_eV_per_atom": 0.46, "unenhanced_sommerfeld_coefficient_mJ_per_K2_per_mol_of_atoms": 1.09, "density_g_per_cm3": 6.5, "volume_Å3_per_atom": 20.27, "magnetic_order": "none", "dimensions_of_bonding": 3, "is_polar": true, "nearest_neighbours_Å": {"Rh–Cu": 2.47, "Cu–Cu": 2.49, "Sr–Cu": 2.88}, "neighbours": {"Sr": "10 Cu (1 at 2.88 and 9 at 3.35 to 3.61 Å) and 4 Rh (1 at 2.90 and 3 at 3.34 Å)", "Rh": "6 Cu (3 at 2.47 and 3 at 2.54 Å) and 4 Sr (1 at 2.90 and 3 at 3.34 Å)", "Cu1": "3 Rh at 2.47 Å, 3 Cu at 2.49 Å and 6 Sr (3 at 3.52 and 3 at 3.61 Å) [distorted icosahedron]", "Cu2": "3 Cu at 2.49 Å, 3 Rh at 2.54 Å and 4 Sr (1 at 2.88 and 3 at 3.35 Å)"}, "lowest_mixture_of_other_formulas": [{"formula": "SrRhCu4", "space_group": "Cmmm", "share_of_atoms": 0.682, "formation_energy_eV_per_atom": -0.145, "structure_is_from": "our own calculations"}, {"formula": "Sr2RhCu", "space_group": "R3m", "share_of_atoms": 0.182, "formation_energy_eV_per_atom": -0.218, "structure_is_from": "OQMD"}, {"formula": "SrRh2", "space_group": "Fd-3m", "share_of_atoms": 0.136, "formation_energy_eV_per_atom": -0.278, "structure_is_from": "the Materials Project"}], "energy_above_that_mixture_meV_per_atom": 44}, "notes_on_the_results": {"notes": ["Another structure of this formula, one from Alexandria in space group R-3m, lies 4 meV per atom below the crystal, which counts as a tie, and has nearly the same volume.", "No lower state came from starting with parallel or opposed spins."]}, "run_times": {"relaxation_and_ground_state": ["The learned potential PET-MAD, first guess at the structure, which DFT may not use (4 atoms): 13 s on 4 vCPUs (AMD EPYC).", "r²SCAN single point, 8 runs: from 7 s (4 atoms, 128 k-points, spin-polarised) to 34 s (8 atoms, 224 k-points, spin-polarised, light settings) on 4 vCPUs (AMD EPYC), summing to 1.9 min.", "r²SCAN single point (8 atoms, 256 k-points, spin-polarised, light settings): 10 s on 16 vCPUs (AMD EPYC).", "r²SCAN relaxation (4 atoms, 675 k-points, 5 steps): 14 s on 4 vCPUs (AMD EPYC).", "r²SCAN relaxation (4 atoms, 2,560 k-points, 4 steps): 14 s on 16 vCPUs (AMD EPYC).", "r²SCAN single point with band energies (4 atoms, 675 k-points, bands at 264 k-points): 19 s on 4 vCPUs (AMD EPYC).", "Together these used 17 vCPU-minutes."]}}